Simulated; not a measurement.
{"formula": "AgAuSe", "space_group": "Cmcm", "property": "Bader charges", "method": {"name": "r²SCAN, with Bader's analysis of the density", "program": "our DFT code", "known_error": "In our tests on over 100 crystals, our DFT code's and VASP's mean charges of an element differed by 0.01 e in the median, and by about 0.3 e at most, in perchlorates, where our DFT code's match a calculation with all the electrons."}, "notes": ["A Bader charge is not an oxidation state: in a salt it's usually smaller, and in an alloy it also counts how the atoms share the space.", "Our own script averages the atoms' charges, and gives any maximum of the density on a bond between two like atoms of a non-metal or metalloid to those atoms.", "The values leave out spin–orbit coupling.", "The remaining notes are on the crystal's structure and ground state.", "r²SCAN puts Cu's and Ag's filled d levels too high, so such a compound's gap is typically 0.6 to 1.1 eV too narrow, and can close."], "structure": {"cell": {"a": 4.632, "b": 8.324, "c": 7.41}, "sites": [["Ag", "4c", 0, 0.4753, 0.25], ["Au", "4a", 0, 0, 0], ["Se", "4c", 0, 0.8076, 0.25]], "relaxed_in": "r²SCAN", "starting_structure": "a calculated one from the Alexandria database"}, "values": {"mean_charges_e": {"Ag": 0.38, "Au": -0.06, "Se": -0.32}, "mean_basin_volumes_Å3": {"Ag": 20.4, "Au": 25.8, "Se": 25.2}}, "ground_state": {"method": "r²SCAN", "program": "our DFT code", "energy_above_hull_meV_per_atom": 22, "magnetic_order": "none"}, "notes_on_the_results": {"notes": ["The remaining notes are on the crystal's structure and ground state.", "Another structure of this formula, one from Alexandria in space group C2/m, lies 15 meV per atom below the crystal."]}, "run_times": {"this_property": ["Our DFT code, r²SCAN single point with Bader charges (6 atoms, 320 k-points): 11 s on 4 vCPUs (AMD EPYC)."]}}